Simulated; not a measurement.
{"formula": "Co2In2O7", "space_group": "I4_1/amd", "property": "Bader charges", "method": {"name": "r²SCAN+U (U = 2.3 eV on Co), with Bader's analysis of the density", "program": "our DFT code", "known_error": "In our tests on over 100 crystals, our DFT code's and VASP's mean charges of an element differed by 0.01 e in the median, and by about 0.3 e at most, in perchlorates, where our DFT code's match a calculation with all the electrons."}, "notes": ["Sites are numbered by element in the order of the structure's list, and are given only where an element's atoms differ by 0.05 e or more.", "A Bader charge is not an oxidation state: in a salt it's usually smaller, and in an alloy it also counts how the atoms share the space.", "Our own script averages the atoms' charges, and gives any maximum of the density on a bond between two like atoms of a non-metal or metalloid to those atoms.", "The remaining notes are on the crystal's structure and ground state.", "In our tests on oxides, the gap in r²SCAN with a U missed measured ones by 0.5 eV on average, and was about as often too wide as too narrow.", "r²SCAN+U can choose the wrong magnetic order, or give one to a crystal that really has none.", "With a U, an order of the d orbitals can distort a crystal far more than it really does."], "values": {"mean_charges_e": {"Co": 1.71, "In": 2.01, "O": -1.06}, "charges_of_unlike_sites_e": {"O1": -1.27, "O2": -1.04, "O3": -1.02}, "mean_basin_volumes_Å3": {"Co": 6.7, "In": 11.2, "O": 10.8}}, "structure": {"origin_choice": 2, "cell": {"a": 6.836, "c": 9.549}, "sites": [["Co", "8c", 0, 0, 0], ["In", "8d", 0, 0, 0.5], ["O", "4b", 0, 0.25, 0.375], ["O", "8e", 0, 0.25, 0.0822], ["O", "16g", 0.2034, 0.4534, 0.875]], "relaxed_in": "r²SCAN+U (U = 2.3 eV on Co)", "starting_structure": "a calculated one from the Materials Project"}, "ground_state": {"method": "r²SCAN+U", "program": "our DFT code", "energy_above_hull_meV_per_atom": 73, "magnetic_order": "antiferromagnetic"}, "notes_on_the_results": {"notes": ["The remaining notes are on the crystal's structure and ground state.", "The crystal's relaxation began in space group Fd-3m with 22 atoms in the primitive cell, and didn't keep that symmetry."]}, "run_times": {"this_property": ["Our DFT code, r²SCAN+U single point with Bader charges (44 atoms, 96 k-points, spin-polarised): 91 s on 16 vCPUs (AMD EPYC)."]}}